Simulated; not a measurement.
{"formula": "Pb3(B3O7)(NO3)", "space_group": "Pnma", "property": "an insulator's optical gap, which is its quasiparticle gap less the exciton's binding", "method": {"name": "G₀W₀ with the Bethe–Salpeter equation, starting from the crystal as relaxed in r²SCAN", "program": "dft", "as_run": ["Optical gap by G₀W₀ and the Bethe–Salpeter equation, in the DFT code, from r²SCAN's states on its structure from r²SCAN. Spin–orbit coupling, phonons and the ions' screening are left out."], "by_quantity": ["optical gap: G₀W₀ and the Bethe–Salpeter equation, for the lowest exciton, which may be dark or indirect"], "in_general": "The lowest singlet exciton's binding energy is taken off G₀W₀'s gap from r²SCAN, which copper can make 1 eV too low. Spin–orbit coupling, phonons and the ions' screening are left out. The result missed 45 measured optical gaps above 3 eV by 0.4 eV on average, against HSE06's 0.8. It was 0.3 eV too high in d⁰ and f⁰ oxides under 5 eV, probably partly because our basis is incomplete, and averaged 0.3 too low above 5 eV. The DFT code calculates the quasiparticle levels and solves the equation. Our own scripts extrapolate both in k-points and basis, subtract the binding from the gap, and use the Wannier–Mott formula for an exciton that is too wide.", "caveats": ["No parameter was fitted to measurement, but r²SCAN is G₀W₀'s usual start here because it came nearest to measured gaps in tests, which may have included this crystal."]}, "notes": ["Optical gap by G₀W₀ and the Bethe–Salpeter equation, in the DFT code, from r²SCAN's states on its structure from r²SCAN. Spin–orbit coupling, phonons and the ions' screening are left out."], "caution": "Some of these results are doubtful; see the notes after them.", "structure": {"cell": {"a": 10.392, "b": 7.987, "c": 11.162}, "sites": [["Pb", "4c", 0.2248, 0.25, 0.0387], ["Pb", "8d", 0.0802, 0.5206, 0.768], ["B", "4c", 0.1581, 0.25, 0.3046], ["B", "8d", 0.1243, 0.0982, 0.4969], ["N", "4c", 0.3863, 0.25, 0.5866], ["O", "4c", 0.0512, 0.25, 0.218], ["O", "4c", 0.1055, 0.25, 0.5559], ["O", "4c", 0.2801, 0.25, 0.2377], ["O", "4c", 0.3712, 0.25, 0.6977], ["O", "8d", 0.1038, 0.6137, 0.0308], ["O", "8d", 0.1216, 0.5448, 0.5628], ["O", "8d", 0.1519, 0.0958, 0.3772]], "relaxed_in": "r²SCAN", "starting_structure": "a measured one from the Crystallography Open Database"}, "values": {"optical_gap_by_G₀W₀_and_the_Bethe–Salpeter_equation_in_eV": 3.15, "energy_of_the_lowest_direct_exciton_by_G₀W₀_and_the_Bethe–Salpeter_equation_in_eV": 3.15, "excess_of_the_least_direct_gap_over_the_band_gap_by_G₀W₀_before_the_exciton_in_eV": 0, "binding_energy_of_the_exciton_that_the_optical_gap_counts_in_eV": 2.71, "band_gap_by_G₀W₀_before_the_exciton_in_eV": 5.86, "is_found_to_have_a_dark_or_weak_lowest_exciton_with_no_bright_line_within_0.4_eV_(counted_as_no_if_its_brightness_isn't_calculated)": true}, "notes_on_the_results": {"notes": ["Band gap by G₀W₀: 5.86 eV, direct, at Γ. Other k-points, in another valley or along a flat band, lie so near an edge in energy that whether the gap is direct is too close to tell. Taken at face value, the valence band is 0.03 eV lower at the zone-boundary point k = (0.5, 0, 0) than at Γ, and the conduction band is about as high at the zone-boundary point k = (0.5, 0, 0.5) as at Γ. In r²SCAN the conduction-band bottom is at the zone-boundary point k = (0.5, 0, 0.5), where G₀W₀'s band is too near its own bottom to tell which is lower. Here k is in the reciprocal axes of the conventional cell.", "On r²SCAN's bands, all moved by one shift, the equation binds the lowest singlet exciton by 2.85 eV below the least direct gap, with an electronic permittivity of 3.21 in the random-phase approximation, after numerical corrections to the 2.77 and 2.77 eV that meshes of 12 and 24 k-points give. On G₀W₀'s own levels, by a run on a coarse mesh, that becomes 2.71 eV.", "The lowest singlet is dark, with an oscillator strength under 0.0001 per nm³. It sets the optical gap all the same, since it can still absorb a little, by itself or with a phonon. The first bright line lies about 2.4 eV above it.", "Optical gap: 3.15 eV, with a numerical error of about 0.17 eV.", "In our tests on a carbonate and a nitrite this method lay about 1 and 0.7 eV under the measured optical gap.", "Spin–orbit coupling narrows r²SCAN's gap by 0.12 eV, which isn't included."], "on_the_method": {"caveats": ["In our tests on a carbonate and a nitrite this method lay about 1 and 0.7 eV under the measured optical gap."], "uncertainty_of_the_calculation": {"optical gap": "0.17 eV"}}}, "run_times": {"this_calculation": ["G₀W₀@r²SCAN quasiparticle energies with their ground state, 4 runs (68 atoms): from 93 s (1 k-point, 4,739 bands, 165 eV screening cutoff) to 5.1 min (1 k-point, 9,099 bands, 260 eV screening cutoff) on 60 vCPUs (AMD EPYC), summing to 10 min.", "G₀W₀@r²SCAN quasiparticle energies with their ground state, 2 runs (68 atoms, 1 k-point): 42 s (2,336 bands, 100 eV screening cutoff) and 50 s (2,543 bands, 105 eV screening cutoff) on 16 vCPUs.", "r²SCAN single point with band energies, 3 runs (68 atoms): from 16 s (12 k-points, bands at 1 k-point) to 2.9 min (54 k-points, bands at 53 k-points) on 16 vCPUs (Intel Xeon), summing to 4.8 min.", "r²SCAN DFPT permittivity and Born charges with their ground state (68 atoms, 16 k-points, 96-point k-mesh for the field's response in a reduced basis): 14 min on 32 vCPUs (AMD EPYC).", "BSE@r²SCAN singlet and triplet excitons with their ground state and RPA screening, 3 runs (68 atoms, 78 valence and 12 conduction bands, 744 empty bands in the screening, 50 eV screening cutoff): from 6.7 min (8 k-points) to 44 min (12 k-points) on 16 vCPUs, summing to 65 min.", "BSE@r²SCAN singlet and triplet excitons with their ground state and RPA screening, 2 runs (68 atoms): 31 min (24 k-points, 78 valence and 12 conduction bands, 744 empty bands in the screening, 50 eV screening cutoff) and 42 min (8 k-points, 120 valence and 47 conduction bands, 2,428 empty bands in the screening, 110 eV screening cutoff) on 32 vCPUs.", "BSE@G₀W₀@r²SCAN singlet exciton with its quasiparticle energies and ground state (68 atoms, 12 k-points, 78 valence and 12 conduction bands, 2,104 empty bands in the screening, 100 eV screening cutoff): 99 min on 32 vCPUs (AMD EPYC).", "r²SCAN+SOC single point with band energies (68 atoms, 12 k-points, with a search for the band edges over many further k-points): 75 s on 16 vCPUs (AMD EPYC).", "Together these used 129 vCPU-hours."]}}